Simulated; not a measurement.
{"formula": "C14H16Ag2F6N6O8S2", "space_group": "C2/m", "property": "phonon spectrum", "method": {"name": "harmonic phonons by finite displacements in r²SCAN+rVV10", "program": "Our DFT code for the forces and phonopy 4.13 for the interpolation, with our own scripts for the force constants and sums", "known_error": "In our tests of r²SCAN, 11 of 136 crystals with a measured structure had an imaginary mode, and in 7 crystals whose lowest mode was at 20i to 73i cm⁻¹, VASP's lay within 9 cm⁻¹ of it."}, "notes": ["The LO–TO splitting is from Born charges and ε∞ found by perturbation theory in our DFT code with r²SCAN.", "The optical frequencies at Γ are without the shift of the longitudinal modes.", "The zone's boundary is listed only where a wave doubles the cell.", "A negative frequency is an imaginary one.", "Wavevectors q are in the reciprocal axes of the conventional cell.", "The remaining notes are on the crystal's structure and ground state.", "r²SCAN+rVV10 puts Cu's and Ag's filled d levels too high, so such a compound's gap is typically 0.6 to 1.1 eV too narrow, and can close."], "caution": "Some of these results are doubtful; see the notes after them.", "values": {"has_imaginary_modes": null, "highest_frequency_cm-1": 3679, "optical_frequencies_at_gamma_cm-1": [12, 25, 28, 30, 32, 40, 49, 49, 51, 53, 54, 57, 63, 67, 75, 92, 92, 92, 99, 100, 102, 103, 104, 113, 121, 122, 124, 125, 133, 138, 140, 146, 153, 159, 163, 173, 175, 192, 208, 210, 211, 218, 231, 270, 272, 308, 308, 346, 346, 347, 347, 357, 359, 368, 422, 440, 446, 447, 495, 502, 514, 515, 524, 539, 545, 567, 571, 572, 572, 587, 617, 618, 624, 633, 656, 656, 711, 711, 716, 751, 753, 767, 767, 777, 825, 826, 827, 942, 943, 947, 1005, 1005, 1012, 1012, 1014, 1016, 1018, 1023, 1043, 1046, 1050, 1050, 1071, 1071, 1098, 1109, 1109, 1123, 1129, 1141, 1146, 1146, 1158, 1167, 1203, 1204, 1231, 1231, 1244, 1250, 1253, 1258, 1263, 1265, 1271, 1281, 1363, 1363, 1380, 1443, 1444, 1451, 1509, 1509, 1511, 1552, 1553, 1563, 1623, 1626, 1630, 1646, 1648, 3164, 3165, 3177, 3178, 3178, 3180, 3190, 3190, 3198, 3198, 3208, 3208, 3595, 3600, 3661, 3663], "highest_longitudinal_frequency_at_gamma_cm-1": 3674, "frequencies_at_zone_boundary_cm-1": {"q = (1, 0, 0)": [-12, 18, 24, 26, 32, 35, 38, 39, 42, 49, 50, 52, 52, 54, 57, 66, 69, 85, 87, 91, 92, 97, 101, 101, 105, 106, 107, 119, 120, 125, 126, 131, 133, 138, 147, 152, 156, 166, 174, 178, 196, 208, 210, 211, 217, 235, 271, 272, 308, 309, 346, 346, 347, 347, 356, 357, 370, 422, 445, 447, 454, 495, 502, 515, 518, 524, 538, 545, 568, 572, 572, 573, 591, 618, 619, 622, 633, 655, 657, 711, 712, 716, 751, 753, 767, 767, 777, 825, 826, 826, 943, 943, 948, 1005, 1005, 1011, 1012, 1014, 1016, 1020, 1020, 1043, 1046, 1050, 1051, 1070, 1071, 1097, 1109, 1109, 1124, 1140, 1142, 1145, 1147, 1151, 1167, 1203, 1204, 1241, 1244, 1245, 1252, 1255, 1259, 1264, 1265, 1274, 1275, 1363, 1363, 1380, 1444, 1447, 1454, 1509, 1509, 1511, 1552, 1553, 1563, 1623, 1627, 1629, 1647, 1649, 3164, 3165, 3177, 3178, 3178, 3180, 3190, 3190, 3198, 3198, 3208, 3208, 3595, 3601, 3662, 3663], "q = (0, 0, 1/2)": [-11, 19, 20, 24, 25, 30, 36, 42, 46, 46, 48, 54, 56, 57, 59, 68, 76, 80, 84, 89, 92, 94, 97, 100, 105, 105, 115, 117, 120, 124, 126, 129, 139, 142, 144, 157, 162, 163, 172, 176, 191, 208, 208, 211, 217, 230, 271, 272, 308, 309, 346, 346, 347, 347, 357, 358, 369, 422, 443, 447, 456, 495, 502, 514, 515, 524, 539, 545, 567, 571, 572, 573, 589, 617, 625, 630, 633, 655, 657, 711, 711, 714, 751, 753, 767, 767, 777, 826, 827, 827, 942, 943, 947, 1005, 1005, 1012, 1012, 1014, 1015, 1024, 1028, 1043, 1047, 1050, 1051, 1071, 1071, 1097, 1108, 1110, 1123, 1129, 1141, 1146, 1146, 1158, 1167, 1204, 1206, 1230, 1232, 1243, 1250, 1252, 1259, 1264, 1265, 1276, 1278, 1363, 1363, 1381, 1443, 1444, 1451, 1509, 1509, 1511, 1552, 1553, 1563, 1622, 1627, 1629, 1646, 1650, 3164, 3165, 3177, 3178, 3178, 3180, 3190, 3190, 3198, 3198, 3208, 3208, 3598, 3600, 3661, 3663], "q = (1, 0, 1/2)": [-3, 19, 26, 31, 33, 36, 42, 46, 47, 47, 52, 54, 55, 55, 61, 68, 68, 83, 84, 88, 90, 92, 98, 99, 101, 106, 113, 124, 124, 125, 126, 127, 140, 141, 141, 151, 156, 166, 175, 178, 192, 208, 209, 211, 216, 234, 270, 272, 308, 308, 346, 346, 347, 347, 354, 359, 370, 422, 441, 449, 450, 495, 502, 514, 517, 524, 538, 546, 567, 571, 572, 573, 594, 617, 624, 626, 633, 656, 656, 711, 712, 714, 752, 752, 767, 767, 777, 826, 826, 826, 943, 944, 948, 1005, 1005, 1011, 1012, 1014, 1015, 1021, 1023, 1043, 1046, 1050, 1051, 1070, 1071, 1097, 1108, 1109, 1124, 1139, 1142, 1145, 1147, 1151, 1166, 1204, 1204, 1241, 1244, 1246, 1252, 1257, 1258, 1265, 1266, 1267, 1276, 1363, 1363, 1381, 1444, 1445, 1452, 1509, 1509, 1511, 1552, 1553, 1563, 1623, 1626, 1629, 1646, 1651, 3165, 3165, 3177, 3178, 3178, 3180, 3190, 3190, 3198, 3198, 3208, 3208, 3597, 3601, 3662, 3663], "q = (1/2, 1/2, 0)": [17, 21, 28, 30, 32, 37, 43, 43, 50, 52, 54, 62, 62, 67, 75, 75, 81, 81, 85, 88, 91, 98, 101, 110, 111, 116, 117, 120, 121, 121, 125, 143, 149, 156, 157, 160, 161, 164, 180, 190, 195, 198, 205, 208, 214, 216, 225, 242, 307, 308, 346, 346, 346, 350, 360, 361, 368, 422, 429, 440, 441, 507, 509, 512, 514, 522, 545, 549, 564, 567, 573, 574, 590, 611, 619, 628, 634, 664, 665, 711, 712, 718, 751, 753, 767, 768, 777, 826, 826, 828, 942, 943, 949, 1005, 1005, 1011, 1012, 1013, 1015, 1018, 1021, 1045, 1047, 1053, 1053, 1068, 1068, 1098, 1107, 1107, 1128, 1134, 1142, 1144, 1147, 1155, 1166, 1203, 1204, 1237, 1241, 1248, 1250, 1256, 1259, 1264, 1265, 1268, 1277, 1365, 1366, 1380, 1443, 1443, 1452, 1506, 1508, 1512, 1554, 1554, 1563, 1623, 1628, 1628, 1646, 1648, 3164, 3165, 3177, 3178, 3178, 3180, 3190, 3190, 3198, 3198, 3208, 3208, 3589, 3596, 3672, 3679], "q = (1/2, 1/2, 1/2)": [17, 28, 30, 30, 37, 42, 45, 50, 54, 56, 60, 61, 66, 67, 70, 70, 78, 83, 83, 86, 87, 98, 98, 108, 111, 113, 121, 123, 124, 124, 125, 144, 149, 153, 158, 159, 161, 164, 179, 194, 195, 196, 205, 208, 213, 214, 222, 242, 308, 308, 346, 346, 347, 350, 360, 361, 368, 421, 428, 441, 442, 507, 510, 512, 513, 522, 543, 549, 564, 567, 572, 574, 592, 611, 624, 629, 634, 664, 665, 711, 712, 715, 751, 752, 768, 768, 777, 826, 827, 827, 942, 943, 949, 1005, 1005, 1012, 1012, 1013, 1015, 1020, 1021, 1045, 1047, 1053, 1054, 1068, 1068, 1098, 1107, 1107, 1128, 1134, 1142, 1144, 1147, 1155, 1167, 1204, 1204, 1239, 1241, 1245, 1253, 1256, 1259, 1264, 1265, 1267, 1270, 1365, 1366, 1381, 1443, 1444, 1451, 1507, 1508, 1512, 1554, 1554, 1563, 1623, 1628, 1628, 1645, 1649, 3164, 3165, 3177, 3178, 3178, 3180, 3190, 3190, 3198, 3198, 3208, 3208, 3589, 3596, 3672, 3677]}, "dispersion_cm-1": {"(ζ, 0, 0)": {"ζ = 0": [0, 0, 0, 12, 25, 29, 30, 31, 40, 49, 49, 52, 53, 54, 57, 63, 68, "…", 3208, 3595, 3600, 3661, 3663], "ζ = 1/2*": [-9, 13, 18, 26, 26, 33, 34, 38, 40, 47, 49, 50, 53, 53, 57, "…", 3208, 3595, 3600, 3661, 3663], "ζ = 1": [-12, 18, 24, 26, 32, 35, 38, 39, 42, 49, 50, 51, 52, 54, 57, "…", 3208, 3595, 3601, 3662, 3663]}, "(0, ζ, 0)": {"ζ = 0": [0, 0, 0, 12, 27, 28, 30, 31, 40, 49, 50, 51, 53, 54, 59, 63, 67, "…", 3208, 3595, 3600, 3661, 3674], "ζ = 1/2*": [16, 22, 28, 29, 36, 37, 38, 44, 50, 52, 57, 60, 61, 72, 74, "…", 3208, 3589, 3596, 3672, 3679], "ζ = 1": [-12, 18, 24, 26, 32, 35, 38, 39, 42, 49, 50, 51, 52, 54, 57, "…", 3208, 3595, 3601, 3662, 3663]}, "(0, 0, ζ)": {"ζ = 0": [0, 0, 0, 12, 25, 28, 30, 31, 40, 49, 49, 53, 54, 57, 59, 63, 67, "…", 3208, 3598, 3600, 3661, 3663], "ζ = 1/4*": [-9, 12, 16, 23, 24, 32, 32, 37, 40, 48, 50, 52, 55, 57, 57, 65, "…", 3208, 3598, 3600, 3661, 3663], "ζ = 1/2": [-11, 19, 20, 24, 25, 30, 36, 42, 45, 46, 48, 54, 56, 57, 59, "…", 3208, 3598, 3600, 3661, 3663]}}, "density_of_states": {"bin_width_cm-1": 200, "percent_of_modes": [25, 10, 10, 9, 4, 15, 9, 6, 3, 0, 0, 0, 0, 0, 0, 6, 1, 1, 1], "percent_imaginary": 0.1}, "mean_frequency_cm-1": null, "zero_point_energy_meV_per_atom": null, "vibrational_entropy_J_per_K_mol_atoms": null, "isochoric_heat_capacity_J_per_K_mol_atoms": null}, "structure": {"cell": {"a": 18.407, "b": 7.132, "c": 8.982, "beta": 99.8}, "sites": [["Ag", "4i", 0.173, 0, 0.3019], ["C", "4i", -0.0031, 0, 0.8507], ["C", "4i", 0.0639, 0, 0.9485], ["C", "4i", 0.3668, 0, 0.0829], ["C", "8j", 0.1167, 0.403, 0.3247], ["C", "8j", 0.242, 0.4028, 0.3416], ["O", "4i", 0.0853, 0, 0.5062], ["O", "4i", 0.3207, 0, 0.3401], ["O", "8j", 0.0657, 0.3283, 0.6777], ["N", "4i", 0.067, 0, 0.0978], ["N", "8j", 0.1793, 0.3057, 0.3314], ["H", "4i", -0.0063, 0, 0.729], ["H", "4i", 0.1156, 0, 0.906], ["H", "8j", 0.0655, 0.326, 0.3191], ["H", "8j", 0.0744, 0.1092, 0.5633], ["H", "8j", 0.2073, 0.1764, 0.6505], ["S", "4i", 0.3918, 0, 0.2907], ["F", "4i", 0.4273, 0, 0.019], ["F", "8j", 0.1734, 0.3482, 0.965]], "relaxed_in": "r²SCAN+rVV10", "starting_structure": "a measured one from the Crystallography Open Database"}, "ground_state": {"method": "r²SCAN+rVV10", "program": "our DFT code", "energy_above_hull_meV_per_atom": 299, "magnetic_order": "none"}, "notes_on_the_results": {"notes": ["The force constants are from frozen waves at 6 distinct wavevectors, on a superlattice that is at least 14 Å across. One more wave was calculated, where the interpolation was imaginary. One further wave was calculated apart, and the interpolation doesn't use it.", "It isn't settled whether any mode is imaginary. The lowest calculated mode is 12i cm⁻¹ at the zone-boundary point q = (1, 0, 0). That mode's stiffness is within the calculation's noise of zero. It has 61% of its kinetic energy on F and 15% on C, and moves the atoms mostly along b. F moves furthest.", "The sums over the modes don't count as values, since they need every mode to be real, which is in doubt. With every imaginary mode taken as a real one of the same size, the sums over the zone give a mean frequency of 933 cm⁻¹, a zero-point energy of 173.6 meV per atom, and at 298 K an entropy of 15.7 and a heat capacity of 11.8 J/(K·mol of atoms). The lowest gap in the spectrum runs from 273 to 307 cm⁻¹.", "The dispersion's lines are in the reciprocal axes of the conventional cell, and run from Γ up to the wave that doubles the primitive cell. A point with * is interpolated, which is least sure for the lowest branches, and can make a real mode imaginary. At ζ = 0 the longitudinal modes have their shift for that direction. Here the interpolation may well make the lowest modes too soft. Only the lowest and the highest modes are listed, and … stands for the rest.", "The remaining notes are on the crystal's structure and ground state.", "Its volume ends 8% smaller than in the measured structure from which it began. The calculation leaves out thermal and zero-point expansion."]}, "run_times": {"this_property": ["Our DFT code, r²SCAN+rVV10 single point, 579 runs: from 16 s (54 atoms, 48 k-points) to 3.6 min (162 atoms, 15 k-points) on 16 vCPUs, summing to 8.5 h.", "Our DFT code, r²SCAN DFPT permittivity and Born charges with their ground state (54 atoms, 32 k-points, further k-points of its own for the field's response): 79 s on 16 vCPUs (Intel Xeon).", "phonopy, phonon spectrum and thermal properties from given force constants (54 atoms): 30 s on 4 vCPUs (AMD EPYC).", "phonopy, phonon density of states from given force constants (54 atoms): 10 s on 4 vCPUs (AMD EPYC).", "phonopy, phonon dispersion from given force constants (54 atoms): 3 s on 4 vCPUs (AMD EPYC).", "Together these used 136 vCPU-hours."]}}